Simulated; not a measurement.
{"formula": "Mg(N3)2·6H2O", "space_group": "Fmmm", "property": "refractive index and optical absorption", "method": {"name": "r²SCAN+rVV10 by independent particles, moved to HSE06's gap, without excitons, local fields, phonons or spin–orbit coupling", "program": "dft", "known_error": "In our tests on three crystals of molecules or rare-gas atoms the refractive index was 6 to 9% too high, partly because their relaxed cells are denser than the measured ones."}, "notes": ["Local fields, which are strong in a molecule or a molecular ion, would lower the index most along its bonds, and can halve the birefringence.", "The onsets rest on HSE06's gap, which is too narrow in such crystals, and leave out excitons, which lower a real edge and so take back much of that error, or reverse it. In our two tests, that gap lay 0.3 and 0.4 eV above the measured edge of absorption.", "Coordinates of k are in the reciprocal axes of the conventional cell.", "The remaining notes are on the crystal's structure and ground state.", "r²SCAN makes azides too stable beside N₂. So an azide can seem stable though the real one would release energy by giving off N₂.", "In a crystal of molecules, the gap in r²SCAN+rVV10 was typically 35 to 45% narrower than by G₀W₀ in our tests."], "structure": {"cell": {"a": 6.252, "b": 11.356, "c": 13.078}, "sites": [["Mg", "4a", 0, 0, 0], ["O", "8h", 0, 0.178, 0], ["O", "16n", 0.2278, 0, 0.1159], ["N", "8c", 0, 0.25, 0.25], ["N", "16m", 0, 0.1896, 0.3226], ["H", "16m", 0, 0.2291, 0.0604], ["H", "32p", 0.192, 0.0685, 0.3608]], "relaxed_in": "r²SCAN+rVV10", "starting_structure": "a calculated one from the Materials Project"}, "values": {"refractive_index_at_long_wavelengths": 1.62, "electronic_permittivity": 2.62, "refractive_index_at_589_nm": 1.65, "refractive_index_at_589_nm_by_polarisation": {"along a": 1.42, "along b": 1.66, "along c": 1.83}, "birefringence_at_long_wavelengths": 0.373, "birefringence_at_589_nm": 0.41, "abbe_number": 31, "onset_of_direct_absorption_at_1_per_μm_eV": 6.12, "onset_above_band_gap_eV": 0.11, "onset_of_direct_absorption_at_10_per_μm_eV": 6.16, "direct_absorption_at_589_nm_per_μm": 0, "efficiency_of_an_ideal_solar_cell_0.5_μm_thick_by_direct_absorption_percent": 0.0}, "ground_state": {"method": "r²SCAN+rVV10", "program": "dft", "energy_above_hull_meV_per_atom": 152, "magnetic_order": "none"}, "notes_on_the_results": {"notes": ["Every transition is moved up by 0.95 eV, which makes the least direct gap 6.05 eV, as in HSE06. The band gap in HSE06 is 6.01 eV, and without phonons nothing is absorbed between the two.", "The transition across r²SCAN+rVV10's least direct gap, at the zone-boundary point k = (0, 1, 0), is forbidden or nearly so: its Kane energy 2|p|²/m is under 0.01 eV. The first transition at that point whose mean Kane energy is 1 eV or more lies 0.13 eV higher.", "Some polarisation reaches 1 per μm at 6.11 eV, and at 6.33 eV all of them do, a spread of 0.22 eV. By axis, it is first reached at 6.33 eV along a, 6.11 eV along b and 6.14 eV along c.", "Up to 13 eV, the mean ε₂, smoothed by 0.1 eV, has peaks of 11 at 6.8 eV and 0.45 at 8.0 eV."]}, "run_times": {"this_property": ["HSE06 single point with band energies (25 atoms, 3×3×3 k-mesh, bands at 5 k-points): 22 s on 16 vCPUs (Intel Xeon).", "r²SCAN+rVV10 single point with independent-particle optics (25 atoms, 96 k-points, 48-point k-mesh for the optics, 103 bands, k·p interpolation between the k-points): 61 s on 4 vCPUs (Intel Xeon).", "r²SCAN+rVV10 single point with independent-particle optics (25 atoms, 96 k-points, 1 k-point for the optics, 41 empty bands): 38 s on 4 vCPUs (Intel Xeon).", "Together these used 12 vCPU-minutes."]}}